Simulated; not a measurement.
{"formula": "ReH7C2O5", "space_group": "P-1", "property": "band gap", "method": {"name": "HSE06, without phonons or spin–orbit coupling, but for the values that name the coupling", "program": "dft", "known_error": "In our tests on crystals of molecules or rare-gas atoms, HSE06's gap was 2 to 4.6 eV narrower than our G₀W₀'s and 3.8 narrower than one measured band gap, though 0.3 above one edge of absorption."}, "notes": ["HSE06's band edges were sought on its k-mesh, at points where the ground state's bands lie at or near their edges, and where its own levels pointed to a narrower gap. So a place that symmetry doesn't fix is usually taken from those bands, and is only rough.", "The change that spin–orbit coupling makes to the gap is from HSE06 made self-consistent with it.", "Coordinates of k are in the reciprocal axes of the conventional cell."], "values": {"band_gap_eV": 4.77, "gap_type": "indirect", "valence_top_at": "near k = (0.27, −0.33, 0.3)", "conduction_bottom_at": "zone-boundary point k = (0.5, 0, −0.5)", "least_direct_gap_eV": 4.83, "least_direct_gap_at": "zone-boundary point k = (0.5, 0, 0)", "band_gap_with_spin_orbit_eV": 4.72, "least_direct_gap_with_spin_orbit_eV": 4.78}, "structure": {"cell": {"a": 6.175, "b": 6.555, "c": 7.863, "alpha": 109.55, "beta": 100.79, "gamma": 109.32}, "sites": [["Re", "2i", 0.03, 0.2644, 0.1761], ["H", "2i", 0.1064, 0.1502, 0.6691], ["H", "2i", 0.2477, 0.4155, 0.8876], ["H", "2i", 0.36, 0.9689, 0.3184], ["H", "2i", 0.3795, 0.2054, 0.8394], ["H", "2i", 0.3412, 0.7876, 0.5754], ["H", "2i", 0.422, 0.244, 0.5134], ["H", "2i", 0.5178, 0.7704, 0.8373], ["C", "2i", 0.2098, 0.2271, 0.8212], ["C", "2i", 0.4637, 0.1631, 0.3863], ["O", "2i", 0.0698, 0.3079, 0.4086], ["O", "2i", 0.0637, 0.1048, 0.9098], ["O", "2i", 0.1845, 0.5388, 0.1842], ["O", "2i", 0.2714, 0.7931, 0.9122], ["O", "2i", 0.3999, 0.2628, 0.2568]], "relaxed_in": "r²SCAN+rVV10", "starting_structure": "a measured one from the Crystallography Open Database"}, "ground_state": {"method": "r²SCAN+rVV10", "program": "dft", "energy_above_hull_meV_per_atom": 192, "band_gap_eV": 3.6, "band_gap_with_spin_orbit_eV": 3.55, "magnetic_order": "none"}, "notes_on_the_results": {"notes": ["The remaining notes are on the crystal's structure and ground state.", "Its volume ends 6% smaller than in the measured structure from which it began. The calculation leaves out thermal and zero-point expansion."]}, "run_times": {"this_property": ["HSE06 single point with band energies, 2 runs (30 atoms): 15 s (18 k-points, bands at 3 k-points) and 19 s (3×3×3 k-mesh, bands at 8 k-points) on 16 vCPUs (AMD EPYC).", "HSE06+SOC single point with band energies (30 atoms, 18 k-points, bands at 3 k-points): 88 s on 16 vCPUs (AMD EPYC).", "Together these used 33 vCPU-minutes."]}}